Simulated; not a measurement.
{"formula": "Ti3O5(OH)2", "space_group": "C2/m", "property": "relaxed structure and ground state", "method": {"name": "PBEsol", "program": "dft", "in_general": "The crystal is relaxed with density functional theory in a plane-wave PAW code, using PBEsol, a GGA functional, with spin. DFT starts from a learned potential's guess (PET-MAD or PET-OMat) where that lies near the starting structure, and from the starting structure too where the guess goes far. A few collinear magnetic orders are tried wherever a moment survives, and the relaxation keeps the starting symmetry unless such an order lowers it. All this is at 0 K, for perfectly ordered crystals, without zero-point energy, spin–orbit coupling, a Hubbard U or long-range dispersion forces."}, "values": {"volume_Å3_per_atom": 11.48, "density_g_per_cm3": 3.1, "formation_energy_eV_per_atom": -2.552, "band_gap_eV": 3.14, "least_direct_gap_eV": 3.19, "magnetic_order": "none"}, "structure": {"cell": {"a": 15.955, "b": 3.736, "c": 9.377, "beta": 99.57}, "sites": [["Ti", "4i", 0.1239, 0, 0.3438], ["Ti", "4i", 0.1747, 0, 0.0144], ["Ti", "4i", 0.2297, 0, 0.7156], ["O", "4i", 0.015, 0, 0.3486], ["O", "4i", 0.0795, 0, 0.1085], ["O", "4i", 0.1341, 0, 0.8267], ["O", "4i", 0.1712, 0, 0.5414], ["O", "4i", 0.239, 0, 0.2434], ["O", "4i", 0.2934, 0, 0.9567], ["O", "4i", 0.3467, 0, 0.6742], ["H", "4i", 0.0178, 0, 0.0992], ["H", "4i", 0.0445, 0, 0.7057]], "relaxed_in": "PBEsol", "starting_structure": "a calculated one from the Materials Project", "before_relaxation": {"space_group": "C2/m", "cell": {"a": 16.74, "b": 3.778, "c": 9.507, "beta": 100.28}, "sites": [["Ti", "4i", 0.1271, 0, 0.3397], ["Ti", "4i", 0.1771, 0, 0.007], ["Ti", "4i", 0.2311, 0, 0.7113], ["O", "4i", 0.0217, 0, 0.3448], ["O", "4i", 0.0868, 0, 0.1059], ["O", "4i", 0.1393, 0, 0.8204], ["O", "4i", 0.1746, 0, 0.5368], ["O", "4i", 0.2386, 0, 0.2476], ["O", "4i", 0.2925, 0, 0.9601], ["O", "4i", 0.3452, 0, 0.6755], ["H", "4i", 0.0282, 0, 0.0948], ["H", "4i", 0.037, 0, 0.6942]]}}, "notes_on_the_results": {"notes": ["Relaxed Ti₃O₅(OH)₂: space group C2/m, 24 atoms in the primitive cell, 11.48 Å³ per atom, 3.10 g/cm³", "Neighbours: Ti1 has 6 O (4 at 1.75 to 1.94 and 2 at 2.20 Å) [TiO₆ octahedron, uneven bonds, angles 74 to 105°]. Ti2 has 6 O at 1.77 to 2.22 Å [TiO₆ octahedron, uneven bonds, angles 78 to 106°]. Ti3 has 6 O (1 at 1.74, 4 at 1.96 to 1.98 and 1 at 2.32 Å) [TiO₆ octahedron, uneven bonds, angles 75 to 105°]. O1 has 1 H at 1.00 Å and 1 Ti at 1.75 Å. O2 has 1 H at 0.97 Å and 2 Ti at 1.88 and 2.20 Å (Ti–O–Ti 109°). O3 has 1 H at 1.67 Å on another atom and 2 Ti at 1.77 and 1.98 Å (Ti–O–Ti 110°). O4 has 2 Ti at 1.74 and 1.88 Å (171° apart). O5 has 4 Ti (2 at 1.96, 1 at 2.20 and 1 at 2.22 Å, the nearest two 146° apart). O6 has 4 Ti (2 at 1.94, 1 at 2.05 and 1 at 2.32 Å). O7 has 3 Ti (2 at 1.94 and 1 at 1.97 Å). H1 has 1 O at 0.97 Å, and faces 1 O at 2.28 Å (O–H···O 128°). H2 has 1 O at 1.00 Å, and faces 1 O at 1.67 Å (O–H···O 168°). The shortest Ti–Ti distance is 3.07 Å.", "The strongest bonds, judged by their lengths, form layers, and the shortest contact between those is O–H at 1.67 Å. Between atoms other than H it is O–O at 2.66 Å.", "DFT ends in this structure both from the starting structure and from a learned potential's guess.", "Formation energy: −2.552 eV per atom, from ω-Ti (space group P6/mmm; PBEsol puts this form 14 meV per atom lower than hcp Ti), O₂ molecules and H₂ molecules.", "Magnetism: no moments survive from a start with parallel spins.", "Band gap (PBEsol): 3.14 eV, indirect, from a point near k = (0.25, 0.15, 0.25) to the zone-boundary point k = (1, 0, 0). The least direct gap is 3.19 eV, at a point near k = (0.27, 0, 0.25). Here k is in the reciprocal axes of the conventional cell."]}, "run_times": {"this_calculation": ["PBEsol single point, 2 runs (24 atoms, 36 k-points, spin-polarised): 10 to 11 s each on 4 vCPUs (AMD EPYC).", "PBEsol relaxation, 2 runs (24 atoms): 7 s (150 k-points, 2 steps) and 9 s (36 k-points, 11 steps) on 16 vCPUs (AMD EPYC).", "PBEsol relaxation, 2 runs (24 atoms, 24 k-points): 7 s (3 steps) and 21 s (8 steps) on 4 vCPUs (AMD EPYC).", "PBEsol single point with band energies (24 atoms, 36 k-points, bands at 90 k-points): 6 s on 16 vCPUs (AMD EPYC).", "PBEsol single point with band energies (24 atoms, 36 k-points, bands at 39 k-points): 10 s on 4 vCPUs (AMD EPYC).", "Together these used 9.8 vCPU-minutes."]}}